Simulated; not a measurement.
{"formula": "Re3S4Br", "space_group": "P2_1/c", "property": "effective masses", "method": {"name": "r²SCAN without spin–orbit coupling or phonons, as the bare bands' conductivity masses, averaged over each edge's carriers at 300 K", "program": "The DFT code and BoltzTraP2 26.3.1"}, "notes": ["A carrier's mass is the harmonic mean over directions.", "The distance to the next band is the least at one k-point, among the states within 0.1 eV of the edge.", "Spin–orbit coupling on its heavy atoms can change the masses markedly.", "Coordinates of k are in the reciprocal axes of the conventional cell.", "The remaining notes are on the crystal's structure and ground state.", "The gap in r²SCAN is typically 20 to 30% too narrow, by our tests."], "caution": "Some of these results are doubtful; see the notes after them.", "values": {"electron_mass_mₑ": 2.3, "electron_masses_by_direction_mₑ": {"at 31° from the normal to the ab plane": 1.4, "along b": 2.5, "at 31° from a": 6.8}, "electron_density_of_states_mass_mₑ": 2.8, "effective_density_of_conduction_states_at_300_K_per_cm3": 1.2e+20, "conduction_bottom_at": "Γ", "distance_to_the_next_conduction_band_eV": 0.0, "hole_mass_mₑ": 5.7, "hole_masses_by_direction_mₑ": {"along a": 2.6, "along b": 13, "normal to the ab plane": 14}, "hole_density_of_states_mass_mₑ": 11, "effective_density_of_valence_states_at_300_K_per_cm3": 9e+20, "valence_top_at": "Γ", "distance_to_the_next_valence_band_eV": 0.0}, "structure": {"cell": {"a": 6.411, "b": 11.572, "c": 11.27, "beta": 113.59}, "sites": [["Re", "4e", 0.0327, 0.0638, 0.1556], ["Re", "4e", 0.0348, 0.1446, 0.9428], ["Re", "4e", 0.3065, 0.5226, 0.5617], ["S", "4e", 0.2232, 0.7122, 0.4681], ["S", "4e", 0.2746, 0.0585, 0.8479], ["S", "4e", 0.2836, 0.5952, 0.7541], ["S", "4e", 0.3471, 0.1693, 0.1493], ["Br", "4e", 0.0975, 0.1413, 0.3862]], "relaxed_in": "r²SCAN", "starting_structure": "a calculated one from the Materials Project"}, "ground_state": {"method": "r²SCAN", "program": "dft", "energy_above_hull_meV_per_atom": 0, "magnetic_order": "none"}, "notes_on_the_results": {"notes": ["With spin–orbit coupling the valence top is at a point near k = (0.13, 0.26, 0.25), so the holes' masses may differ from these."], "on_the_method": {"known_error": "We have no test on bands as narrow as its holes', whose masses depend strongly on the functional, and whose real carriers often hop as small polarons, while in our tests the electrons' masses of 12 semiconductors were 8% off HSE06's."}}, "run_times": {"this_property": ["r²SCAN single point with band energies, 6 runs (32 atoms, 12 k-points): from 31 s (bands at 28 k-points) to 19 min (bands at 320 k-points) on 16 vCPUs, summing to 36 min.", "r²SCAN single point with band energies (32 atoms, 12 k-points, bands at 1 k-point): 28 s on 4 vCPUs (AMD EPYC).", "BoltzTraP2, band interpolation and Boltzmann transport (32 atoms, 12 bands, 633 irreducible k-points): 19 s on 4 vCPUs (AMD EPYC).", "Together these used 9.7 vCPU-hours."]}}